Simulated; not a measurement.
{"formula": "LaScCu2Si2", "space_group": "P-3m1", "property": "surface energy and work function", "of": {"face": "(0 0 0 1)", "terminations": ["Si, with Cu at 0.22 Å beneath it as cut", "La, with Si at 2.10 Å beneath it as cut"]}, "method": {"name": "r²SCAN on a slab", "program": "dft", "known_error": "In our r²SCAN tests, work functions were 0.2 eV too low on average and up to 0.7 (37 faces of 16 crystals), and five elements' mean surface energies within 21% of measurement; compounds' are untested."}, "notes": ["The surface stress is rough: in our test on one face of a metal, it went from 0.8 to 1.9 N/m with the mesh and the thickness.", "The cut breaks 20.1 La–Cu (3.33 Å), 20.1 La–Si (3.19 Å) and 6.7 La–Sc (3.69 Å) bonds per nm², for the two new faces together.", "The slab's two sides differ, so its energy and stress are their means, and any pair of numbers is in the order of the terminations.", "The slab is bare and stoichiometric. A learned potential (PET-OMat) chose its cut and starting positions, from which r²SCAN relaxed it, with its middle held. A reconstruction may have been missed, and no other thickness was tried."], "caution": "Some of these results are doubtful; see the notes after them.", "values": {"mean_surface_energy_J_per_m2": 1.53, "work_function_eV": [5.05, 3.35], "mean_tensile_surface_stress_averaged_over_directions_N_per_m": 1.0, "outer_atoms_move_out_from_slab_middle_A": [{"Si": -0.23}, {"La": -0.15}]}, "structure": {"cell": {"a": 4.153, "c": 7.378}, "sites": [["La", "1a", 0, 0, 0], ["Sc", "1b", 0, 0, 0.5], ["Cu", "2d", "1/3", "2/3", 0.3136], ["Si", "2d", "1/3", "2/3", 0.7158]], "relaxed_in": "r²SCAN", "starting_structure": "a calculated one from the Alexandria database", "slab": {"atoms": 12, "thickness_A": 14.8, "surface_cell": {"a": 4.15, "b": 4.15, "gamma": 120.0}}}, "ground_state": {"method": "r²SCAN", "program": "dft", "energy_above_hull_meV_per_atom": 0, "magnetic_order": "none"}, "notes_on_the_results": {"notes": ["Those differ slightly, which adds to the error of any difference between the runs, and can by itself fail a check.", "Another cut of this face gives 1.47 J/m²."]}, "run_times": {"this_property": ["The learned potential PET-OMat, first guess at the structure, which DFT may not use (6 atoms): 7 s on 4 vCPUs (AMD EPYC).", "The learned potential PET-OMat, screening and relaxations of candidate slabs, 3 runs (at most 112 atoms): from 21 s (1 face) to 2.8 min (12 faces) on 16 vCPUs, summing to 3.8 min.", "r²SCAN relaxation in a fixed cell, 3 runs (cell with vacuum, 5 steps): from 45 s (12 atoms, 81 k-points) to 3.0 min (30 atoms, 36 k-points) on 4 vCPUs, summing to 5.4 min.", "r²SCAN relaxation in a fixed cell, 2 runs (cell with vacuum): 34 s (24 atoms, 45 k-points, 5 steps) and 1.8 min (48 atoms, 25 k-points, 6 steps) on 16 vCPUs (Intel Xeon).", "r²SCAN single point, 6 runs: from 10 s (6 atoms, 1,764 k-points) to 6.0 min (30 atoms, 84 k-points, cell with vacuum) on 4 vCPUs, summing to 16 min.", "r²SCAN single point, 3 runs: from 29 s (12 atoms, 1,064 k-points) to 50 s (24 atoms, 112 k-points, cell with vacuum) on 16 vCPUs, summing to 2.1 min.", "r²SCAN single point (24 atoms, 112 k-points, cell with vacuum): 7.7 min on 4 vCPUs (Intel Xeon 6975P-C).", "Together these used 4.1 vCPU-hours.", "These runs were for 5 cuts of its faces together."]}}